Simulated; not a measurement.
{"formula": "TiO2", "space_group": "P4_2/mnm", "property": "point defect", "of": {"defect": "interstitial Na"}, "method": {"name": "HSE06 supercell at one k-point, with the atoms relaxed from where r²SCAN left them after a search in PBEsol, and corrected for its size, with r²SCAN's changes of energy in a larger supercell of 192 atoms", "program": "VASP 6.6.1, with our DFT code for the band gap and the permittivities, and pydefect 0.10.1 for the correction", "known_error": "This sort of defect wasn't checked systematically, but donors' levels deeper than 0.1 eV were 0.3 eV from measured ones on average, and anion vacancies' 0.5 eV; those tests had no larger supercell and no relaxation in the hybrid. This method failed a later check on impurities of many sorts, though it would have passed without the cases in Ge. It missed 11 of 52 measured levels, and we allowed at most a fifth. With each missed one put at a band edge, it was off by 17% of the gap on average, and a guess of mid-gap by 24%. That leaves out 54 more, which it hadn't settled or hadn't been run for. Of the 33 in hosts other than Ge it missed 2, and was off by 9%, against that guess's 24%."}, "notes": ["In such a compound of Ti, HSE06's gap may be too wide as well as too narrow, and the levels' depths err with it.", "The remaining notes are on the crystal's structure and ground state.", "A real form can lie above another if it is made at high pressure or temperature. DFT can also misrank two forms, as r²SCAN puts rutile above anatase, and hcp Co above bcc.", "The gap in r²SCAN is typically 20 to 30% too narrow, by our tests."], "caution": "Some of these results are doubtful; see the notes after them.", "structure": {"cell": {"a": 4.597, "c": 2.954}, "sites": [["Ti", "2a", 0, 0, 0], ["O", "4f", 0.3046, 0.3046, 0]], "relaxed_in": "r²SCAN", "starting_structure": "a measured one from the Crystallography Open Database"}, "values": {"host_band_gap_eV": 3.4, "stable_charges": [1, 0], "further_charges_may_be_stable": true, "transition_levels": [{"charges": "+1/0", "above_valence_band_eV": 3.11, "below_conduction_band_eV": 0.3}], "capture_of_a_carrier": {"charge_before": 0, "captures": "hole", "zero_phonon_line_eV": 3.11, "relaxation_energy_eV": 0.78, "mean_phonon_energy_meV": 84, "huang_rhys_factor": 9.3, "classical_barrier_to_nonradiative_capture_eV": 1.73, "emission_peak_if_radiative_eV": 2.32, "emission_width_at_300_K_eV": 0.63}}, "ground_state": {"method": "r²SCAN", "program": "our DFT code", "energy_above_hull_meV_per_atom": 14, "magnetic_order": "none"}, "notes_on_the_results": {"notes": ["Charges from +1 to −1 were calculated, in a supercell of 78 atoms whose images lie 9.7 Å apart. There, at one mean-value k-point, away from Γ, VASP relaxed eight defect structures with PBEsol, and then, with r²SCAN, the best at each charge that the defect held. A relaxation stops, often at its first step in the second functional, once it is predicted to gain under 4 meV more in the first or 8 meV in the second, and that gain is counted. One that runs out of steps may have up to 50 meV left. The size correction (after Kumagai and Oba) uses a static permittivity of over 200.", "VASP then relaxed the perfect cell and two of the defect's structures in HSE06, on the same lattice. The perfect cell's atoms moved by up to 0.01 Å, which gained 0.03 eV, and the defect's structures were given the same moves beforehand. The valence-band top is the perfect cell's highest level, moved by r²SCAN's step from its k-point to the true top. The gap of 3.40 eV is HSE06's by our DFT code on r²SCAN's structure, plus the 0.02 eV by which relaxing widened it at the cell's k-point.", "With r²SCAN, VASP also relaxed the states that are stable or nearly so in a larger supercell, of 192 atoms whose images lie 13.0 Å apart, and corrected them likewise. That changed their energies by +0.02 eV at +1 and −0.04 eV at 0. HSE06 wasn't run in that cell, and its energies at those charges are given the same changes.", "As the Fermi level rises through the gap, the defect's charge goes from +1 to 0. (+1/0) lies 3.11 eV above the valence-band top and 0.30 eV below the conduction-band bottom. No negative state was found to be stable in the gap (but no starting structure put a second electron into the first one's distortion).", "Counting from the valence-band top, the study from r²SCAN's energies, in HSE06's gap of 3.38 eV on r²SCAN's structure, has (+1/0) at 3.23 eV. That study's energy at a charge of 0 isn't plain r²SCAN's, whose self-interaction tends to spread a carrier. The trapped electron's energy is taken from its orbital, as calculated in the same structure without that carrier.", "At a charge of +1, it has 6 O at 2.04 to 2.48 Å, and one Ti atom has moved 2.0 Å away from it. At a charge of 0, with one unpaired electron and 73% of the atoms' spin on one Ti, it has 4 O at 2.03 to 2.36 Å, and one Ti atom has moved 2.0 Å away from it.", "The defect's own relaxation in HSE06 gained 0.05 eV at +1 and 0.12 eV at 0.", "At a charge of 0 the defect can capture a hole from the valence-band top, which frees 3.11 eV. The atoms then move, by 1.5 amu^½ Å in mass-weighted distance, and give 0.78 eV to phonons, so the emission peaks at 2.32 eV. Of that relaxation, 0.16 eV is the correction for the cell's size, mostly for the ions' polarisation beyond it. The motion and its forces are only those within the cell. By the forces that set off that motion, the phonons' mean energy is 84 meV, and so the Huang–Rhys factor is 9.3. That makes the band 0.60 eV wide at half its height in the cold, and 0.63 eV at 300 K. The two states' parabolas cross 1.7 eV up, which is the classical barrier to capture without light. Any error in HSE06's gap passes into these energies. Stiff modes rule the phonons' mean energy, so the Huang–Rhys factor is a lower bound. In our one test, HSE06 put the emission of C in GaN 0.6 eV too low.", "Only its likeliest places were calculated, so a lower one may have been missed. At a charge of +1 and 0 it has pushed one Ti so far that it may have taken that atom's site, and left that atom as the interstitial. The two may then cost less apart. Only the nearest neighbours are listed, so longer bonds may be left out.", "The functionals r²SCAN and HSE06 agree that this defect can turn positive (a donor level), and that it is stable at a charge of +1 and 0. A level counts here however deep it is, and needn't dope the crystal. Further charges may be stable in each. The one level that can be compared is (+1/0): r²SCAN and HSE06 put it 96% and 91% of the way up their gaps, and differ by 5% of the gap. These results aren't independent: the hybrid starts from r²SCAN's structures and spins and tries no other charge, and r²SCAN takes HSE06's band edges. The defect wasn't calculated in DD-RSH-CAM.", "The remaining notes are on the crystal's structure and ground state.", "The crystal lies 14 meV per atom above another structure of this formula, a measured one (COD 7206075) in space group I4_1/amd."]}, "run_times": {"this_property": ["Our DFT code, r²SCAN single point (6 atoms, 144 k-points): 5 s on 4 vCPUs (AMD EPYC).", "Our DFT code, HSE06 single point with band energies (6 atoms, 200 k-points, bands at 3 k-points): 17 s on 16 vCPUs (AMD EPYC).", "Our DFT code, r²SCAN single point with band energies (6 atoms, 490 k-points, bands at 4 k-points): 9 s on 4 vCPUs (Intel Xeon).", "Our DFT code, r²SCAN DFPT Γ-point phonons, permittivity and Born charges with their ground state (6 atoms, 216 k-points, further k-points of its own for the field's response): 23 s on 4 vCPUs (AMD EPYC).", "Our DFT code, r²SCAN DFPT Γ-point phonons with their ground state (6 atoms, 882 k-points): 14 s on 16 vCPUs (AMD EPYC).", "pydefect, finite-size charge corrections, 21 runs: 2 to 4 s each on 4 vCPUs (AMD EPYC), summing to 49 s.", "Its runs, timed or not, include those on the perfect crystal, and the semilocal search for the defect's structures."]}}